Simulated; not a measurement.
{"title": "Diffusion of Ag through CsCl-type RuSi, by Ru vacancies", "series": ["Ag in silicides, on a metal's site", "Guests in CsCl-type RuSi, on the Ru site"], "method": "Plane-wave PAW DFT in our DFT code, in a neutral periodic cell of the ideal crystal, of fixed size, at 0 K, with no zero-point energy or spin–orbit coupling. The learned potentials PET-MAD-S 1.6 and PET-OMat-S 1.0 proposed starting structures, and give none of the values. r²SCAN relaxed them with quicker settings: a 2×2×2 k-mesh, a smearing of 0.2 eV, coarser grids, larger cores for a host's late metals, and plane waves that fade out around 390 eV. r²SCAN's energies are single points at those structures, on a 6×6×6 mesh (interpolated from a coarser one) with that cutoff at 450 eV and a search for lower electronic and magnetic states, and are extrapolated from a smearing of 0.1 eV to none. PBEsol, RPBE and optB86b-vdW gave single points on the coarse mesh, with spin only where r²SCAN has moments and with those structures stretched to each one's own lattice, and take r²SCAN's correction for the mesh.", "search": "As the barrier was high, each potential led a search of its own. In the one that is kept, the potential found 11 forms and tried 68 paths between them. Over both, r²SCAN made 37 relaxations, screened the saddles that could matter by single points, and made 20 climbing-image elastic bands, from bent starts. No saddle's vibrations were calculated. The search allows one vacancy, within 5.3 Å of the guest, and at most one host atom on a wrong site, so it leaves out clusters of vacancies. This is diffusion through the perfect lattice, while in a real film grain boundaries are often much faster.", "definitions": "The migration barrier is the highest saddle of the lowest path found on which the guest can travel without end, over the defect's lowest form. The pair has to travel as a whole, so the vacancy must also get round the guest, or leave it and come back. A binding energy is positive where the two attract. The activation energies are the highest saddle over the lone guest on its site, with and without the cost of making the vacancy, and hold at low temperature while few guests are paired. But where a vacancy costs less than the binding energy, most guests on these sites are paired in equilibrium, so the one with equilibrium vacancies counts from the pair, and equals the migration barrier. Clusters aren't allowed for. A guest that prefers another sort of site has to pay that difference too. A removed host atom goes to a reservoir at either of two limits. Each is where the host meets that pure element (hexagonal close-packed Ru; diamond-cubic Si) or, if that comes first, where the other element's vacancies cost nothing. Each method has its own limits, which are named as in r²SCAN. These are outer bounds, which ignore antisites, the host's other compounds and any that the guest would form. A relaxation volume is by how much the defect would swell a free crystal, and directions are on the conventional cell's three axes.", "known_errors": "Against measurements, the main method's activation energies with equilibrium vacancies, taken at a pure element's chemical potential or midway between the two and not at these records' narrower limits, were 51% off on average (2.25 eV, and at worst 101% too high, for Mo in MoSi₂) for 10 cases in TiC, ZrC, NbC, NiAl, MoSi₂, TiSi₂, CoSi₂ and TiN, and 9 were too high. That misses our mark for the values. The other functionals erred alike. The cell's size and the search's limits explain a part. The rest, which wasn't tested, is probably that real samples are off stoichiometry, and diffuse by clusters of defects or along boundaries. So diffusion in a real film may be many decades faster. The barrier wasn't checked apart from the other terms. In tests, a final mesh 1.6 times as dense moved 9 barriers by 0.01 eV on average (0.4% of their size, and 0.03 eV at most), and 21 vacancies' formation energies by 0.03 eV on average (1.4% of their size, and 0.13 eV at most). Cells of twice the size moved 14 barriers by 0.09 eV on average (3.0% of their size, and 0.39 eV at most), and 12 vacancies' formation energies by 0.07 eV on average (2.3% of their size, and 0.29 eV at most). VASP in our DFT code's place moved 7 barriers by 0.01 eV on average (0.3% of their size, and 0.02 eV at most), and 4 vacancies' formation energies by 0.01 eV on average (0.3% of their size, and 0.02 eV at most). The search can miss a lower path or form. Of 53 routes that a test searched again, twice as hard and with other potentials, 4 ended with a saddle or a resting form over 0.1 eV lower, and 2 with one that much higher, by up to 23% of the barrier. Binding energies are less sure in proportion. The denser mesh moved 7 of them by 0.03 eV on average (9% of their size, and 0.06 eV at most), and the larger cells moved 10 by 0.04 eV (10%, and 0.14 eV at most).", "doubts": ["Some of these results are doubtful; see the notes after them."], "host": {"name": "CsCl-type RuSi", "structure": "CsCl type", "space_group": "Pm-3m (221)", "r²SCAN lattice constants, Å": [2.914, 2.914, 2.914], "r²SCAN bulk modulus, GPa": 279, "supercell": "108 sites, at least 12.36 Å from their images", "formation energy, eV per atom": {"r²SCAN": -0.65, "PBEsol": -0.71, "RPBE": -0.6, "optB86b-vdW": -0.59}, "r²SCAN mean Bader charges, e": {"Ru": -0.78, "Si": 0.78}, "r²SCAN chemical potentials, in eV from the pure elements'": {"Si-rich": {"Ru": -1.3, "Si": 0.0}}}, "values": {"migration barrier, eV": {"r²SCAN": 3.81, "PBEsol": 3.73, "RPBE": 3.4, "optB86b-vdW": 3.52}, "vacancy's formation energy, eV": {"against pure Ru": {"r²SCAN": 1.98, "PBEsol": 2.03, "RPBE": 1.86, "optB86b-vdW": 1.89}, "Ru-rich (where Si vacancies cost nothing)": {"PBEsol": 1.52, "RPBE": 1.13, "optB86b-vdW": 1.31}, "Si-rich": {"r²SCAN": 0.68, "PBEsol": 0.6, "RPBE": 0.66, "optB86b-vdW": 0.71}}, "activation energy with equilibrium vacancies, eV": {"Ru-rich (where Si vacancies cost nothing)": {"r²SCAN": 4.4, "PBEsol": 4.93, "RPBE": 4.22, "optB86b-vdW": 4.54}, "Si-rich": {"r²SCAN": 4.13, "PBEsol": 4.01, "RPBE": 3.74, "optB86b-vdW": 3.94}}, "binding energy of the lowest pair, eV": {"r²SCAN": 0.36, "PBEsol": 0.32, "RPBE": 0.31, "optB86b-vdW": 0.3}, "activation energy at a fixed concentration of vacancies, eV": {"r²SCAN": 3.45, "PBEsol": 3.41, "RPBE": 3.09, "optB86b-vdW": 3.23}, "r²SCAN binding energy of a pair 5.05 Å apart, partly with the quicker settings, eV": 0.26, "the path's highest hop that moves the guest": {"in which": "the guest moves 2.91 Å", "its top over the lowest pair, eV": {"r²SCAN": 1.68, "PBEsol": 1.79, "RPBE": 1.55, "optB86b-vdW": 1.66}}, "directions": "That barrier is for travel in all three dimensions."}, "rates": {"about": "Each is log₁₀ of a rate in s⁻¹, as ν exp(−E/kT) with that functional's energy. ν is 4.5 THz, the frequency in a sine-shaped well of the limiting hop's r²SCAN height, length and mass. That leaves out the entropy and the number of equivalent hops, which can add two or more decades, and an error of 0.1 eV is 0.75 decades at 400 °C.", "one pair's passages over the highest saddle": {"100 °C": {"r²SCAN": -38.8, "PBEsol": -37.7, "RPBE": -33.3, "optB86b-vdW": -34.9}, "400 °C": {"r²SCAN": -15.9, "PBEsol": -15.3, "RPBE": -12.8, "optB86b-vdW": -13.7}, "800 °C": {"r²SCAN": -5.2, "PBEsol": -4.9, "RPBE": -3.3, "optB86b-vdW": -3.9}}}, "the lowest form, in r²SCAN": {"form": "The guest is on a site of Ru, 0.0 Å from its centre. Empty site: Ru (2.9 Å from the guest).", "guest's nearest atoms' distances, Å": {"Si": [2.62, 2.62, 2.62, 2.62, 2.63, 2.63, 2.63, 2.63], "Ru": [2.88, 2.88, 2.88, 2.88, 2.9]}, "guest's Bader charge, e": -0.31, "guest's Bader volume, Å³": 15.0, "guest's moment, μB": 0.0, "relaxation volume, Å³": 2.2, "atoms around the guest (x y z from it, Å)": "Si -1.51 -1.51 -1.52; Si 1.51 -1.51 -1.52; Si -1.51 1.51 -1.52; Si 1.51 1.51 -1.52; Si -1.51 -1.51 1.54; Si -1.51 1.51 1.54; Si 1.51 -1.51 1.54; Si 1.51 1.51 1.54; Ru 0.00 -2.88 0.01; Ru 0.00 2.88 0.01; Ru 2.88 0.00 0.01; Ru -2.88 0.00 0.00; Ru 0.00 0.00 -2.90"}, "the highest saddle, in r²SCAN": {"on a hop in which": "an atom of Ru moves 2.89 Å", "that atom's nearest atoms' distances, Å": {"Si": [2.21, 2.21, 2.36, 2.36]}, "guest's nearest atoms' distances, Å": {"Si": [2.57, 2.57, 2.6, 2.6, 2.61, 2.61, 2.63, 2.63], "Ru": [2.85, 2.87, 2.87, 2.89, 3.05]}, "guest's Bader charge, e": -0.29, "guest's Bader volume, Å³": 14.6, "guest's moment, μB": 0.0, "relaxation volume, Å³": 8.8, "atoms around the guest (x y z from it, Å)": "Si -1.47 -1.51 -1.48; Si -1.47 1.51 -1.48; Si 1.60 1.48 1.43; Si 1.60 -1.48 1.43; Si 1.57 -1.47 -1.47; Si 1.57 1.47 -1.47; Si -1.47 -1.50 1.58; Si -1.47 1.50 1.58; Ru -2.85 0.00 0.06; Ru 0.06 -2.87 0.08; Ru 0.06 2.87 0.08; Ru 0.06 0.00 -2.89; Ru 3.05 0.00 -0.05"}, "path": {"about": "Energies here are r²SCAN's with the quicker settings, over form A, which is the lowest with the final ones. These hops can be repeated without end, and each round advances the guest by 2.06 Å along [1 0 1] on average.", "forms": {"A": {"energy, eV": 0.0, "form": "The guest is on a site of Ru, 0.0 Å from its centre. Empty site: Ru (2.9 Å from the guest)."}, "B": {"energy, eV": 0.12, "form": "The guest is on a site of Ru, 0.01 Å from its centre. Empty site: Ru (4.1 Å from the guest)."}}, "hops": [{"from": "A", "to": "B", "in which": "an atom of Ru moves 2.89 Å", "top, eV": 3.59}, {"from": "B", "to": "A", "in which": "an atom of Ru moves 2.89 Å", "top, eV": 3.59}, {"from": "A", "to": "A", "in which": "the guest moves 2.91 Å", "top, eV": 1.62}]}, "notes_on_the_results": {"doubts": ["In r²SCAN the guest and a vacancy on the Ru sites still attract by 0.26 eV when 5.05 Å apart. If that comes from the cell's size, that site's solution, binding and activation energies are off by up to as much.", "A host atom's hop limits the path, and atoms can take wrong sites well under its top. Cycles with two host atoms on wrong sites weren't tried, so the barrier is an upper bound."]}, "run_times": ["r²SCAN relaxation of the perfect supercell, in our DFT code (108 atoms): 90 s on 16 vCPUs (Intel Xeon).", "r²SCAN single points at the full cutoff, on the fine mesh with a search for lower electronic states, and on the coarse mesh, in our DFT code, 6 runs (107 to 108 atoms): 41 to 54 s each on one H100.", "single points in PBEsol, RPBE, optB86b-vdW, in our DFT code, 4 runs (107 to 108 atoms): 10 to 18 s each on one H100.", "relaxations of a reference crystal or molecule in each functional, in our DFT code, 8 runs (1 to 8 atoms): 6 to 16 s each on 8 vCPUs (AMD EPYC, Intel Xeon).", "a search for forms and paths with the learned potential PET-OMat-S 1.0, which only proposes structures (107 atoms): 523 s on 8 vCPUs (AMD EPYC).", "a stretch of the search for the lowest path, which is many r²SCAN relaxations and elastic bands, in our DFT code, 2 runs (107 atoms): 197 to 288 s each on one H100.", "a search for forms and paths with the learned potential PET-MAD-S 1.6, which only proposes structures (107 atoms): 1,268 s on 8 vCPUs (AMD EPYC).", "a search for single sites' forms with the learned potential PET-OMat-S 1.0, which only proposes structures, 2 runs (107 to 108 atoms): 32 to 286 s each on 4 vCPUs (Intel Xeon).", "r²SCAN relaxations of one site, in our DFT code, 2 runs (107 to 108 atoms): 37 to 66 s each on 8 vCPUs (AMD EPYC, AMD EPYC 9755)."]}